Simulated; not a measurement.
{"formula": "AcNpO5", "space_group": "Immm", "property": "refractive index and optical absorption", "method": {"name": "r²SCAN with spin–orbit coupling, by independent particles, with the shift that would give HSE06's gap without the coupling, and without excitons, local fields or phonons", "program": "dft", "known_error": "In our tests it missed 15 measured gaps of compounds of Tl, Pb or Bi by 0.4 eV on average, mostly too low, and eight refractive indices were 4% too high."}, "notes": ["Each transition is smeared by 0.1 eV, which limits how well an onset is placed.", "The remaining notes are on the crystal's structure and ground state.", "Where empty 5f levels set the gap, that in r²SCAN can be far narrower than a hybrid functional's, and we haven't tested it against measurement.", "With spin–orbit coupling a gap in r²SCAN is usually too narrow, so it needn't be nearer the real one than the gap without."], "caution": "Some of these results are doubtful; see the notes after them.", "values": {"refractive_index_at_long_wavelengths": 2.04, "electronic_permittivity": 4.16, "refractive_index_at_589_nm": 2.12, "refractive_index_at_589_nm_by_polarisation": {"along a": 2.16, "along b": 2.1, "along c": 2.09}, "birefringence_at_long_wavelengths": 0.025, "birefringence_at_589_nm": 0.072, "abbe_number": 14, "onset_of_direct_absorption_at_1_per_μm_eV": 2.94, "onset_above_band_gap_eV": 0.34, "onset_of_direct_absorption_at_10_per_μm_eV": 3.85, "direct_absorption_at_589_nm_per_μm": 0, "efficiency_of_an_ideal_solar_cell_0.5_μm_thick_by_direct_absorption_percent": 5.0}, "structure": {"cell": {"a": 4.241, "b": 6.831, "c": 8.757}, "sites": [["Ac", "2a", 0, 0, 0], ["Np", "2c", 0.5, 0.5, 0], ["O", "2d", 0.5, 0, 0.5], ["O", "4h", 0, 0.2949, 0.5], ["O", "4i", 0, 0, 0.2845]], "relaxed_in": "r²SCAN", "starting_structure": "a calculated one from the Alexandria database"}, "ground_state": {"method": "r²SCAN", "program": "dft", "energy_above_hull_meV_per_atom": 0, "magnetic_order": "none"}, "notes_on_the_results": {"notes": ["Every transition is moved up by 1.80 eV, which without the coupling would make the least direct gap 3.11 eV, as in HSE06. The coupling narrows r²SCAN's least direct gap by 0.33 eV, to 0.98 eV, which the shift makes 2.78 eV. It narrows r²SCAN's band gap by 0.43 eV, and the same change turns the 3.03 eV in HSE06 into 2.60 eV.", "Some polarisation reaches 1 per μm at 2.89 eV, and at 3.33 eV all of them do, a spread of 0.44 eV. By axis, it is first reached at 2.89 eV along a, 3.33 eV along b and 3.00 eV along c.", "Up to 10 eV, the mean ε₂, smoothed by 0.1 eV, has peaks of 0.68 at 3.2 eV, 3.0 at 5.1 eV, 3.0 at 5.8 eV and 4.0 at 8.3 eV.", "Sunlight (AM1.5G) offers 5.1 mA/cm² above the band gap of 2.60 eV, of which a film 500 nm thick on a mirror, with no reflection at its front, absorbs 2.4 by direct transitions. With only the radiative loss of a perfect absorber with that gap, a film's efficiency would be 5.0%. That is as uncertain as the absorption near the edge.", "Without the coupling, by the same functional and shift, absorption would reach 1 per μm at 3.74 eV, which is 0.71 eV above its band gap of 3.03 eV; the spread between polarisations would be 0.18 eV; the index at 589 nm would be 2.12; the Abbe number would be 17.8; a film's efficiency would be 0.7%.", "With an empty 5f shell, the real absorption can begin far under HSE06's gap. UO₃'s begins about 1 eV under it (Wei et al., Chem. Sci. 16, 6744, 2025), and uranyl salts absorb from 2.5 eV (Skrodzki et al., Sci. Rep. 8, 11629, 2018), though our HSE06 gives UO₂F₂ a gap of 5.0 eV. The shift exceeds the unshifted direct gap with the coupling, so the strength of the absorption near the edge is uncertain. r²SCAN misplaces the f levels of Np, so the transitions from or to them are unreliable.", "HSE06's own gap with the coupling is 2.44 eV, where this spectrum takes 2.60."]}, "run_times": {"this_property": ["r²SCAN single point (7 atoms, 80 k-points): 14 s on 4 vCPUs (Intel Xeon).", "HSE06 single point with band energies (7 atoms, 135 k-points, bands at 8 k-points): 4.1 min on 16 vCPUs (AMD EPYC).", "r²SCAN+SOC single point with band energies (7 atoms, 80 k-points, with a search for the band edges over many further k-points): 22 s on 16 vCPUs (AMD EPYC).", "r²SCAN+SOC single point with independent-particle optics (7 atoms, 360 k-points, 9,720-point k-mesh for the optics, 100 empty bands): 25 min on 32 vCPUs (Intel Xeon).", "r²SCAN single point with independent-particle optics (7 atoms, 360 k-points, 9,720-point k-mesh for the optics, 50 empty bands): 89 s on 16 vCPUs (AMD EPYC).", "r²SCAN single point with independent-particle optics (7 atoms, 144 k-points, 50 empty bands, k·p interpolation between the k-points): 2.6 min on 4 vCPUs (Intel Xeon).", "Together these used 15 vCPU-hours."]}}